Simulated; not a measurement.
{"formula": "NaTaO3", "space_group": "P4/mbm", "property": "band gap", "method": {"name": "HSE06, without phonons or spin–orbit coupling, but for the values that name the coupling", "program": "dft", "known_error": "In our tests on 25 oxides of early transition metals to which it gave 2 to 4 eV, HSE06 missed the measured gap, mostly an edge of absorption, by 0.4 eV on average, and was usually too wide."}, "notes": ["The change that spin–orbit coupling makes to the gap is from HSE06 made self-consistent with it.", "The remaining notes are on the crystal's structure and ground state.", "A real form can lie above another if it is made at high pressure or temperature. DFT can also misrank two forms, as r²SCAN puts rutile above anatase, and hcp Co above bcc."], "values": {"band_gap_eV": 3.79, "gap_type": "indirect", "valence_top_at": "Z", "conduction_bottom_at": "Γ", "least_direct_gap_eV": 4.2, "least_direct_gap_at": "Z", "band_gap_with_spin_orbit_eV": 3.66, "least_direct_gap_with_spin_orbit_eV": 4.18}, "measured": ["Measured on NaTaO3 (phase not stated): band gap 4.0 eV (powder, NiO-loaded photocatalyst).", "Measured on NaTaO3 (orthorhombic, Pnma): band gap 4.1 eV (direct).", "Measured on NaTaO3 (perovskite, Pnma): band gap 3.96 eV.", "Measured on NaTaO3 (perovskite, Pnma): band gap 4.0 eV (powder, solid-state synthesis at 850 °C).", "Measured on NaTaO3 (orthorhombic perovskite, Pnma): band gap 4.0 eV."], "structure": {"cell": {"a": 5.48, "c": 3.955}, "sites": [["Na", "2c", 0, 0.5, 0.5], ["Ta", "2a", 0, 0, 0], ["O", "2b", 0, 0, 0.5], ["O", "4g", 0.1984, 0.6984, 0]], "relaxed_in": "r²SCAN", "starting_structure": "a measured one from the Crystallography Open Database"}, "ground_state": {"method": "r²SCAN", "program": "dft", "energy_above_hull_meV_per_atom": 8, "band_gap_eV": 2.83, "band_gap_with_spin_orbit_eV": 2.68, "magnetic_order": "none"}, "notes_on_the_results": {"notes": ["The remaining notes are on the crystal's structure and ground state.", "The crystal lies 8 meV per atom above another structure of this formula, a measured one (COD 2310716) in space group Pnma."]}, "run_times": {"this_property": ["HSE06 single point with band energies, 2 runs (10 atoms): 10 s (45 k-points, bands at 1 k-point) and 17 s (108 k-points, bands at 6 k-points) on 16 vCPUs.", "HSE06+SOC single point with band energies (10 atoms, 45 k-points, bands at 1 k-point): 32 s on 16 vCPUs (AMD EPYC).", "Together these used 16 vCPU-minutes."]}}